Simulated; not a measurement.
{"formula": "CsGd2Ag3Se5", "space_group": "Cmcm", "property": "lattice thermal conductivity", "of": {"temperature_K": 600}, "method": {"name": "the phonons' Boltzmann equation with three-phonon, four-phonon and isotope scattering but none by spins, and wave-like tunnelling between branches, on forces from r²SCAN+rVV10", "program": "The DFT code, phono3py 4.13 and FourPhonon 1.3, with our own scripts for the force constants", "known_error": "In our tests near 300 K, some in PBEsol, crystals that were too anharmonic for this method or had imaginary modes came out at 0.3 to 4 times the measured value."}, "notes": ["An element's sites are numbered in the order in which the structure lists them.", "Wavevectors q are in the reciprocal axes of the conventional cell.", "The remaining notes are on the crystal's structure and ground state.", "The gap in r²SCAN+rVV10 is typically 20 to 30% too narrow, by our tests.", "r²SCAN+rVV10 can choose the wrong magnetic order, or give one to a crystal that really has none."], "caution": "Some of these results are doubtful; see the notes after them.", "values": {"conductivity_W_per_m_K": null}, "structure": {"cell": {"a": 4.292, "b": 15.385, "c": 17.515}, "sites": [["Cs", "4c", 0, 0.0611, 0.25], ["Ag", "4c", 0, 0.3437, 0.25], ["Ag", "8f", 0, 0.4174, 0.5396], ["Gd", "8f", 0, 0.1929, 0.5952], ["Se", "4c", 0, 0.7468, 0.25], ["Se", "8f", 0, 0.1797, 0.07], ["Se", "8f", 0, 0.4326, 0.1171]], "relaxed_in": "r²SCAN+rVV10", "starting_structure": "a measured one from the Crystallography Open Database"}, "ground_state": {"method": "r²SCAN+rVV10", "program": "dft", "energy_above_hull_meV_per_atom": 0, "magnetic_order": "antiferromagnetic"}, "notes_on_the_results": {"notes": ["The conductivity isn't settled, since in displacements as large as thermal motion's at 600 K the cubic forces are 33.0% of the harmonic ones, and we trust force constants of the lattice at rest only up to 30%. The fitted force constants give no imaginary phonon.", "Its phonons' widths are on average 9.8% of their frequencies, where we trust this perturbation theory only up to 8%. The solution itself came to 0.56 W/(m K), as a mean over directions. That and the figures below may be far off, and count as no values. In our tests, crystals that were too anharmonic mostly came out at 0.4 to 0.9 times their measured conductivities, but CuI at 4 times. The force constants were fitted to the forces in 32 randomly displaced supercells, with Born charges found by perturbation theory with PBEsol, on the crystal as relaxed in that.", "By direction, the solution came to 0.70 W/(m K) along a, 0.42 along b and 0.54 along c.", "The forces are those of the antiferromagnetic state that was calculated, at 0 K. Its spins then have less symmetry than the crystal, so the fit averages the force constants over their domains, and misses the harmonic forces by 0.5%. Heat that the spins carry is left out, and so is their scattering of phonons. That scattering would lower the lattice's part, above all where the spins are disordered. In our test at 300 K, MnF₂, MnO and MnTe, and NiO and Fe₂O₃ with a U, came out at 0.7 to 1.4 times their measured conductivities, but Cr₂O₃ at 3.4 times.", "The heat capacity is 1.56 MJ/(m³ K). In displacements as large as classical thermal motion's, the cubic forces are 33% of the harmonic ones. The strongest bonds set that figure, which says little of a loosely held atom. Over all the modes, most of which carry little heat, the phonons' widths are on average 9.8% of their frequencies. Four-phonon collisions make 20% of the scattering of those that carry the heat.", "Half of the heat is carried by phonons below 26 cm⁻¹, and nine tenths below 62, in a spectrum that reaches 195 and whose widest gap runs from 109 to 120. Half is carried by free paths of over 15 nm, in modes that hold 0.43% of the heat capacity. Half is carried by phonons that are faster than 1.6 km/s, and half by those that live longer than 7.1 ps. These medians follow whichever modes still carry the heat, so more scattering can raise them.", "By frequency, in steps of 10 cm⁻¹ from zero, the shares of the heat are 5, 28, 30, 15, 7, 4, 2, 3 and 1%, with 4% above 90. By branch, counted from the lowest at each wavevector, the first 6 carry 23, 21, 15, 7, 14 and 2%, and the other 60 together 17%.", "These are the 8 modes with the largest shares of the heat on this mesh of 270 wavevectors, each with its number of equivalent wavevectors, its frequency, speed and lifetime, and their joint share: branch 5 at q = (1/15, 0, 1/3), ×4, 27 cm⁻¹, 3.1 km/s, 11 ps, 4.7%; branch 3 at q = (1/15, 0, 0), ×2, 19 cm⁻¹, 3.5 km/s, 18 ps, 4.3%; branch 2 at q = (1/15, 0, 0), ×2, 9 cm⁻¹, 1.8 km/s, 60 ps, 3.9%; branch 1 at q = (0, 0, 1/3), ×2, 11 cm⁻¹, 1.8 km/s, 43 ps, 3.8%; branch 3 at q = (0, 1/3, 0), ×2, 24 cm⁻¹, 3.1 km/s, 11 ps, 3.4%; branch 1 at q = (1/15, 1/3, 1/3), ×8, 18 cm⁻¹, 1.6 km/s, 16 ps, 3.3%; branch 4 at q = (0, 0, 1/3), ×2, 22 cm⁻¹, 2.9 km/s, 13 ps, 3.2%; branch 1 at q = (1/15, 1/3, 0), ×4, 15 cm⁻¹, 1.6 km/s, 26 ps, 3.2%. The modes nearest Γ also stand for the longer waves that the mesh misses, so their shares, and those of the lowest frequencies, depend on the mesh. The four-phonon rates are sampled at random, so the lifetime and share of a mode that is scattered mostly that way can be far off.", "It would be 18% higher without four-phonon scattering, the same with one isotope of each element, and the same by relaxation times, which treat every collision as resisting the flow. Tunnelling between modes gives 33% of it, or 0.18 W/(m K), which is left out of the shares of the heat above. Our own correction for the longest sound waves, which phono3py's mesh samples poorly, gives 12% of the conductivity. In grains of 100 nm, whose walls scatter every phonon, it is 0.49 W/(m K), or 87% as much. That includes 0.18 W/(m K) of tunnelling, which was calculated again with the walls' scattering added to the modes' widths. Of the heat in those grains, tunnelling aside, half is carried below 27 cm⁻¹ and nine tenths below 69, and the lowest three branches carry 56%. With tunnelling, the conductivity within such a grain is 0.62 W/(m K) along a, 0.37 along b and 0.47 along c. Tunnelling isn't calculated again for the mean values without four-phonon scattering and with one isotope of each element, but is held at 0.18 W/(m K).", "By the fitted force constants, the lowest optical mode at Γ is 29 cm⁻¹, moving the atoms mostly along a, with 34% of its kinetic energy on Gd, 34% on Se (19% on Se2 and 15% on Se3) and 32% on Ag (32% on Ag2); and the lowest mode of the waves that double the cell, at q = (0, 0, 1/2), is 17 cm⁻¹, moving the atoms mostly along a, with 33% of its kinetic energy on Se (14% on Se2 and 13% on Se3), 28% on Ag (20% on Ag2), 27% on Gd and 11% on Cs. Under 40 cm⁻¹ the fit can be off by tens of cm⁻¹, and can hide a weak instability. A mode can be low because its atoms are heavy, so these shares needn't show which atom is held most loosely.", "At 600 K its phonons are strongly damped. Heat then also shifts their frequencies, which is left out, and can change the value by a third or more.", "A separate calculation of its harmonic spectrum, by frozen waves, found no imaginary mode at its own wavevectors."]}, "run_times": {"this_property": ["Drawing of randomly displaced supercells: 3 s on 4 vCPUs (AMD EPYC).", "r²SCAN+rVV10 single point, 34 runs (spin-polarised): from 93 s (176 atoms, 1 k-point) to 12 min (132 atoms, 12 k-points) on 16 vCPUs (AMD EPYC), summing to 2.1 h.", "r²SCAN+rVV10 single point, out of memory, 2 runs (220 atoms, 2×2×2 k-mesh, spin-polarised): 11 to 13 s each on 16 vCPUs (AMD EPYC).", "PBEsol single point, 2 runs (44 atoms, spin-polarised): 35 s (12 k-points) and 54 s (40 k-points) on 16 vCPUs (AMD EPYC).", "PBEsol relaxation (44 atoms, 12 k-points, spin-polarised, 6 steps): 59 s on 16 vCPUs (AMD EPYC).", "PBEsol single point with band energies, 2 runs (44 atoms, 40 k-points, spin-polarised): 1.7 min (bands at 15 k-points) and 2.2 min (bands at 42 k-points) on 16 vCPUs (AMD EPYC).", "PBEsol DFPT permittivity and Born charges with their ground state (44 atoms, 20 k-points, further k-points of its own for the field's response, spin-polarised): 16 min on 16 vCPUs (AMD EPYC).", "phono3py and FourPhonon, phonon Boltzmann transport with three-phonon scattering and randomly sampled four-phonon processes, after a fit of force constants to given forces (22 atoms, 270 three-phonon q-points): 4.3 min on 16 vCPUs (AMD EPYC).", "Together these used 41 vCPU-hours."]}}